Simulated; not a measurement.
{"formula": "Ta6IrSb", "space_group": "Pm-3", "property": "Mössbauer parameters", "of": {"nucleus": "121Sb"}, "method": {"name": "r²SCAN", "program": "dft", "known_error": "In our tests its isomer shifts missed 16 measured ones by 0.5 mm/s on average, and its quadrupole couplings missed 83 measured ones of various elements, three of them Sb's, by 10% in the median."}, "notes": ["The parameters are for atoms at rest. Velocities are for the γ ray of 37.13 keV.", "The isomer shift is against InSb, from the density at the nucleus by a straight line that is fitted to the measured shifts of 16 sites. In our tests that line put InSb itself at +0.47 mm/s, and not at zero. How well it ranks similar crystals hasn't been tested.", "The values leave out spin–orbit coupling."], "caution": "The crystal's structure or ground state is in some doubt; see the notes after the results.", "values": {"sites": {"Sb": {"isomer_shift_mm_per_s": 3.49, "quadrupole_coupling_mm_per_s": 0}}}, "structure": {"cell": {"a": 5.212}, "sites": [["Ta", "6f", 0.246, 0, 0.5], ["Ir", "1a", 0, 0, 0], ["Sb", "1b", 0.5, 0.5, 0.5]], "relaxed_in": "r²SCAN", "starting_structure": "a calculated one from the Open Quantum Materials Database"}, "ground_state": {"method": "r²SCAN", "program": "dft", "energy_above_hull_meV_per_atom": 88, "magnetic_order": "none"}, "notes_on_the_results": {"notes": ["By Löwdin's projections, Sb's valence shell holds 1.39 s and 3.50 p electrons. These counts move charge from anions to cations, so they compare only between sites with like neighbours, and to about 0.03 electron. In a few test crystals an s electron was worth about −19 mm/s of shift, and a p electron +1.", "The remaining notes are on the crystal's structure and ground state.", "Spin–orbit coupling takes the ground state's density of states at the Fermi level from 0.74 to 0.33 per eV per atom. So large a change may come from a sharp peak, and is then unreliable."]}, "run_times": {"this_property": ["r²SCAN single point with electric field gradients (8 atoms, 2,662 k-points): 11 s on 16 vCPUs (Intel Xeon).", "r²SCAN single point with electric field gradients (8 atoms, 1,372 k-points): 24 s on 4 vCPUs (Intel Xeon).", "r²SCAN single point (8 atoms, 686 k-points): 19 s on 4 vCPUs (Intel Xeon).", "Together these used 5.8 vCPU-minutes."]}}